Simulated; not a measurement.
{"formula": "MnRuSi2", "space_group": "P4/mmm", "property": "magnetic moments under pressure", "method": {"name": "r²SCAN, from cells of slightly less and more volume with the shape and atoms relaxed, at 0 K", "program": "dft", "known_error": "In our tests of r²SCAN on three strongly magnetic metals, the net moment's fall with pressure was within 12% of the measured one in two of them, but three times too small in YFe₂, and in 29 crystals whose d ln m/d ln V was 1 or more, another meta-GGA found no magnetic order in half, and typically differed by a factor of two in the rest."}, "notes": ["The remaining notes are on the crystal's structure and ground state.", "r²SCAN can give a metal moments that are too large, or that the real one lacks, and can choose the wrong order."], "structure": {"cell": {"a": 2.846, "c": 5.669}, "sites": [["Mn", "1a", 0, 0, 0], ["Ru", "1b", 0, 0, 0.5], ["Si", "2h", 0.5, 0.5, 0.233]], "relaxed_in": "r²SCAN", "starting_structure": "a calculated one from the Alexandria database"}, "values": {"log_moment_slope_with_log_volume": 4.04, "hydrostatic_bulk_modulus_GPa": 257}, "ground_state": {"method": "r²SCAN", "program": "dft", "energy_above_hull_meV_per_atom": 129, "magnetic_order": "ferromagnetic"}, "notes_on_the_results": {"notes": ["With 2% less and more volume (steps of 0.02 in ln V), and the shape and atoms relaxed, in the same magnetic order, the pressure changes by +5.39 and −4.89 GPa, which is a bulk modulus of 257 GPa. Each 1% of volume changes a by 0.34% and c by 0.31%.", "The integral of the spin density's size, which is 0.19 μB per atom, changes by −7.77% when squeezed and by +8.39% when stretched, so d ln m/d ln V is 4.04. The net moment changes by −0.032 and +0.033 μB per formula unit."]}, "run_times": {"this_property": ["r²SCAN relaxation in a fixed cell, 5 runs (4 atoms, 4,624 k-points, spin-polarised): from 7 s to 13 s (both of those: 2 steps) on 16 vCPUs, summing to 52 s."]}}